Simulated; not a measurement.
{"formula": "FePt9Sn2", "space_group": "P4/mmm", "property": "magnetic ground state among collinear orders", "method": {"name": "r²SCAN", "program": "dft", "known_error": "On metals of V to Ni other than oxides and halides in our tests, it told rightly whether a magnet has a net moment or is an antiferromagnet in 82 of 96, made strong magnets' net moments 14% too large on average, and gave moments to 13 of 22 that have no magnetic order. Its competing phases and elements may have used any of our builds. Put on one zero, their energies agreed within 0.13 meV per atom in nine of ten, but about one magnetic run in fifty ended in another state."}, "notes": ["The moments are spins alone, and a site's is that within a sphere whose radius is about 0.4 of its atom's shortest bond.", "A label such as Pt4 counts that element's sites, in the structure's order.", "The values with spin–orbit coupling rest on a further run, with no atom moved and the spins started along c. All the others leave it out.", "r²SCAN puts the magnetic metals Cr, Fe and Co too low in energy beside many of their compounds, so one that has been made can seem unstable, most of all where that element is among its competing phases.", "Plain r²SCAN's moments in the antiferromagnetic metals that we tested were about right where the measured ones are large, but 1 to 2 μB too high where those are about 2 μB or less. Plain r²SCAN also gives moments, small or large, to many metals that have no magnetic order."], "caution": "Some of these results are doubtful; see the notes after them.", "values": {"magnetic_order": "antiferromagnetic", "kind_of_order_is_decided_in_this_method": true, "net_moment_μB_per_formula_unit": 0.0, "site_moments_μB": {"Fe": [3.68, -3.68], "Pt4": [0.09, -0.09, 0.0]}, "with_spin_orbit": {"sizes_of_spin_moments_μB": {"Fe": 3.66}}, "without_it_on_the_same_k_points": {"sizes_of_spin_moments_μB": {"Fe": 3.68}}, "list_of_orders": [{"order": "spins opposed in none of the Fe–Fe pairs at 3.98 Å and all at 11.95 Å", "energy_meV_per_magnetic_atom": -8.1}, {"order": "the ground state's order (spins opposed in half of the Fe–Fe pairs at 3.98 Å and none at 11.95 Å)", "energy_meV_per_magnetic_atom": -6.6}, {"order": "spins opposed in half of the Fe–Fe pairs at 3.98 Å and all at 11.95 Å", "energy_meV_per_magnetic_atom": -6.4}, {"order": "parallel spins", "energy_meV_per_magnetic_atom": 0}, {"order": "spins opposed in all of the Fe–Fe pairs at 3.98 Å and none at 11.95 Å", "energy_meV_per_magnetic_atom": 18.1}]}, "structure": {"cell": {"a": 3.976, "c": 11.969}, "sites": [["Fe", "1a", 0, 0, 0], ["Pt", "1c", 0.5, 0.5, 0], ["Pt", "2e", 0, 0.5, 0.5], ["Pt", "2h", 0.5, 0.5, 0.3301], ["Pt", "4i", 0, 0.5, 0.1573], ["Sn", "2g", 0, 0, 0.3275]], "relaxed_in": "r²SCAN", "starting_structure": "a calculated one from the Alexandria database"}, "ground_state": {"method": "r²SCAN", "program": "dft", "energy_above_hull_meV_per_atom": 7}, "notes_on_the_results": {"notes": ["By their coarse meshes of k-points, the list's energies can be several meV off.", "Spins are opposed in half of the Fe–Fe pairs at 3.98 Å and in all at 5.62 Å. The spins form alternating (100) layers, 4.0 Å apart.", "This is the lowest state found from eight collinear starts. The list's distances and energies, per Fe, are from rougher runs with fewer k-points, on the structure relaxed from parallel spins. With the two compared states relaxed and with the full k-points, this state lies 11.4 meV per Fe below parallel spins. The order that is lowest in the list has no final run to set against this one, so the pattern of the opposed spins is in doubt. The list leaves out further states, from +27 up."]}}